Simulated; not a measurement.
{"material": "amorphous Sb₆₀Se₄₀", "family": "selector and phase-change alloys", "design": {"base": "Sb", "second": "Se", "second_percent": 40, "third": null, "third_percent": 0, "fourth": null, "fourth_percent": 0}, "nominal_atomic_percent": {"Sb": 60.0, "Se": 40.0}, "method": "One cell of this glass, which learned potentials quenched from the melt and DFT then relaxed. One cell's values scatter about the glass's. The melts were cooled under a load, which was chosen to bring six trial glasses near their measured densities. So fast a quench leaves more disorder than a real glass has, and the composition may really crystallise or unmix. VASP then calculated the cells in r²SCAN+rVV10 at one k-point, without spin. A cell counts as relaxed if no force is over 0.15 eV/Å. A learned potential proposes how the ions follow a strain or a field, and directions in which it slides are pinned. That can leave one cell's modulus a fifth too high. The moduli are Voigt's averages, an upper bound. Neighbours are counted within 0.4 Å of the sum of their covalent radii but not across four-membered rings, and their means are over the atoms. The mean bond length averages each kind of bond's median. The formation energy is from the elements' crystals and molecules, whose runs had their own cutoff and k-meshes, with no correction. The electrons' responses are plain r²SCAN's. The spectrum is of independent electrons on a finer mesh, with the empty bands raised by HSE06's shift. Tauc's line is fitted where α is 100,000 to 400,000 per cm. The index is at 1550 nm, from that spectrum alone. The index leaves out the defects' absorption, below the Tauc gap or under 0.25 eV in r²SCAN. A nearly gapless cell's index can be a fifth from the others'.", "check_against_measurements": {"summary": "Against measurements on chalcogenide films and glasses, this method's mean error, and its root-mean-square error in a change, were: density 3% low and 4% (32 cases, and 1 with no value); Young's modulus 14% low and 20% (32 cases); index 7% high and 11% (18 cases); dielectric constant κ 4% high and 24% (8 cases, and 2 with no value); Tauc gap 22% low and 29% (27 cases). Over amorphous materials of all sorts, they were 1% high and 2% for 50 bond lengths, and 1% high and 13% for 53 coordination numbers. Between like materials the Tauc gap did no better than predicting no change. There were too few cases to judge dielectric constant κ. No formation energy or thermal conductivity was compared.", "properties": {"density": {"bar": "met", "least_change_taken_as_resolved": "10%"}, "Young's modulus": {"bar": "missed, with an error in a change of 20%, against a bar of 13% and 44% for predicting no change", "least_change_taken_as_resolved": "22%"}, "refractive index": {"bar": "missed, with an error in a change of 11%, against a bar of 3.5% and 22% for predicting no change", "least_change_taken_as_resolved": "13%"}, "mean bond length": {"bar": "missed, with an error in a change of 2.7% among films, against a bar of 2% and 22% for predicting no change", "least_change_taken_as_resolved": "4%"}, "mean coordination number": {"bar": "missed, with an error in a change of 13% (15% among films), against a bar of 10% and 69% for predicting no change", "least_change_taken_as_resolved": "17%"}}, "failed": {"Tauc gap, between like materials": "an error in a change of 29%, against a bar of 9% and 24% for predicting no change"}}, "atoms_in_the_cell": {"Sb": 60, "Se": 40}, "density_g_per_cm3": 5.773, "youngs_modulus_gpa": 30.799, "mean_coordination": 2.78, "mean_bond_length_angstrom": 2.766, "formation_energy_ev_per_atom": -0.066, "bulk_modulus_gpa": 23.051, "shear_modulus_gpa": 12.056, "failures": [], "structure_from_the_learned_potential": {"cubic_cell_side_angstrom": 14.296, "positions_angstrom": {"Sb": [[8.784, 13.232, 9.945], [1.685, 8.933, 6.136], [11.066, 1.901, 0.778], [6.791, 9.255, 2.618], [11.431, 6.81, 2.945], [10.334, 0.763, 11.556], [6.094, 7.193, 6.925], [8.822, 12.224, 0.583], [8.333, 4.097, 5.985], [10.27, 4.573, 13.861], [9.215, 7.066, 12.118], [12.166, 12.026, 4.99], [8.854, 8.702, 8.02], [4.773, 3.372, 9.645], [8.639, 0.706, 13.948], [12.893, 7.515, 10.178], [5.385, 0.164, 7.542], [11.285, 9.938, 9.044], [3.2, 9.363, 2.108], [11.024, 9.344, 1.644], [9.636, 0.625, 5.748], [6.534, 10.259, 12.981], [13.566, 6.244, 7.684], [12.881, 1.773, 8.311], [0.377, 9.185, 13.665], [3.824, 10.302, 7.923], [13.202, 0.455, 13.51], [4.643, 12.239, 4.391], [1.384, 2.216, 7.549], [6.043, 11.699, 1.16], [6.154, 4.72, 13.472], [12.74, 5.885, 0.318], [12.884, 14.222, 3.187], [3.924, 5.493, 5.882], [9.682, 5.29, 9.862], [8.091, 11.163, 6.596], [10.383, 12.722, 7.575], [6.094, 11.71, 9.24], [4.893, 6.759, 0.867], [1.339, 7.529, 11.501], [1.891, 12.78, 9.627], [12.279, 4.109, 4.579], [13.442, 10.375, 2.911], [4.466, 7.876, 9.232], [6.23, 2.522, 4.548], [10.312, 7.658, 5.543], [13.366, 13.194, 8.743], [9.138, 10.335, 3.956], [4.341, 8.355, 12.812], [5.021, 2.353, 1.056], [8.957, 5.626, 2.035], [1.694, 2.547, 11.58], [8.639, 3.105, 11.581], [1.5, 2.714, 3.323], [2.848, 13.819, 0.74], [2.349, 5.41, 1.132], [13.64, 11.057, 11.57], [0.812, 7.704, 1.985], [9.721, 10.797, 11.322], [0.809, 5.153, 13.03]], "Se": [[13.684, 12.458, 1.351], [0.923, 0.331, 4.215], [4.787, 0.51, 13.553], [7.022, 5.096, 8.183], [2.717, 7.271, 4.339], [1.466, 10.201, 9.532], [5.409, 9.989, 5.596], [2.868, 10.353, 13.93], [3.994, 4.465, 12.084], [3.435, 1.04, 9.99], [13.436, 1.906, 11.324], [13.391, 8.251, 6.039], [6.672, 1.777, 10.451], [4.572, 2.559, 6.79], [5.153, 12.071, 11.623], [6.921, 13.872, 5.483], [2.265, 11.311, 3.55], [2.141, 7.034, 7.916], [8.868, 2.112, 7.662], [14.243, 12.148, 6.54], [5.144, 4.757, 3.649], [6.708, 6.51, 11.647], [12.187, 5.06, 10.726], [1.153, 1.538, 0.341], [7.994, 6.853, 4.652], [1.543, 4.099, 9.403], [9.538, 12.741, 3.035], [1.11, 12.902, 12.121], [11.567, 12.012, 12.814], [10.964, 5.51, 7.008], [3.332, 13.302, 6.42], [9.939, 3.379, 3.591], [13.471, 3.458, 2.301], [7.058, 9.352, 9.969], [7.395, 2.189, 1.988], [11.988, 8.192, 13.527], [8.199, 8.102, 0.673], [3.975, 0.735, 2.85], [0.92, 4.017, 5.658], [12.232, 1.587, 5.736]]}}, "structure_relaxed_by_dft": {"cubic_cell_side_angstrom": 14.439, "positions_angstrom": {"Sb": [[8.761, 13.51, 9.95], [1.558, 8.882, 6.116], [11.131, 1.774, 0.876], [6.922, 9.721, 2.703], [11.438, 6.706, 3.034], [10.525, 0.747, 11.37], [5.968, 7.136, 7.089], [8.99, 12.435, 0.481], [8.348, 4.096, 6.061], [10.696, 4.368, 14.119], [9.253, 7.667, 12.353], [12.41, 12.097, 5.145], [8.865, 8.908, 8.036], [4.834, 3.502, 9.743], [8.856, 0.742, 13.832], [12.955, 7.689, 10.381], [5.406, 0.27, 7.783], [11.264, 10.242, 8.882], [3.366, 9.527, 2.123], [11.241, 9.253, 1.735], [9.648, 0.676, 5.728], [6.6, 10.585, 13.077], [13.47, 6.226, 7.908], [13.001, 1.754, 8.545], [0.45, 9.218, 13.797], [3.808, 10.125, 8.083], [13.286, 0.509, 13.664], [4.637, 12.526, 4.377], [1.423, 2.174, 7.776], [6.209, 12.096, 1.126], [6.328, 4.921, 13.388], [13.057, 5.736, 0.639], [13.123, 14.262, 3.299], [3.897, 5.367, 5.852], [9.666, 5.638, 10.078], [8.146, 11.434, 6.536], [10.443, 12.913, 7.655], [5.931, 11.768, 9.269], [5.091, 6.845, 0.748], [1.26, 7.548, 11.538], [1.86, 13.026, 9.705], [12.31, 3.963, 4.879], [13.65, 10.338, 3.095], [4.135, 7.574, 9.318], [6.319, 2.479, 4.55], [10.168, 7.613, 5.495], [13.436, 13.313, 8.949], [9.402, 10.714, 3.92], [4.557, 8.542, 12.878], [5.131, 2.462, 0.987], [9.046, 5.492, 1.959], [1.703, 2.647, 11.821], [8.934, 3.231, 11.597], [1.443, 2.79, 3.603], [2.735, 14.122, 0.781], [2.556, 5.461, 0.966], [13.83, 11.146, 11.743], [1.061, 7.703, 2.045], [9.772, 10.983, 11.284], [0.801, 5.214, 13.128]], "Se": [[13.752, 12.41, 1.491], [1.032, 0.314, 4.335], [4.627, 0.604, 13.654], [7.074, 5.141, 8.335], [2.866, 7.376, 4.372], [1.624, 10.41, 9.502], [5.675, 10.183, 5.028], [2.918, 10.437, 14.098], [4.11, 4.649, 12.11], [3.661, 1.051, 10.011], [13.565, 2.075, 11.565], [13.537, 7.91, 5.864], [6.748, 2.031, 10.785], [4.543, 2.539, 6.713], [5.116, 12.249, 11.686], [7.049, 13.965, 5.628], [2.309, 11.383, 3.61], [1.984, 6.959, 7.884], [8.942, 2.081, 7.731], [14.421, 12.294, 6.75], [5.181, 4.708, 3.646], [6.783, 6.847, 11.649], [12.226, 5.177, 10.691], [0.977, 1.638, 0.385], [7.933, 6.753, 4.615], [1.587, 4.105, 9.584], [9.682, 13.106, 2.915], [1.125, 13.036, 12.247], [11.701, 11.862, 12.969], [10.856, 5.636, 7.162], [3.515, 13.212, 6.679], [9.973, 3.31, 3.811], [13.486, 3.334, 2.592], [7.216, 9.609, 10.019], [7.477, 2.075, 1.906], [12.245, 8.012, 13.847], [8.513, 7.8, 0.425], [3.908, 0.965, 2.784], [0.819, 4.008, 5.933], [12.377, 1.439, 5.929]]}}, "run_times": ["melt and quench on a learned NEP in LAMMPS, and an anneal on PET-MAD-S 1.6, 6 runs (100 atoms): 689 to 1,002 s each on 4 vCPUs (AMD EPYC, Intel Xeon).", "r²SCAN+rVV10 relaxation in VASP, 6 runs (100 atoms): 421 to 1,961 s each on 16 vCPUs (AMD EPYC, Intel Xeon).", "r²SCAN response to a field in VASP, 4 runs (100 atoms): 2,360 to 11,387 s each on 16 vCPUs (AMD EPYC, Intel Xeon).", "r²SCAN+rVV10 force constants in VASP (100 atoms): 504 s on 16 vCPUs (AMD EPYC).", "r²SCAN+rVV10 elastic constants in VASP, 6 runs (100 atoms): 745 to 1,575 s each on 16 vCPUs (AMD EPYC, Intel Xeon).", "HSE06 levels in VASP, 4 runs (100 atoms): 220 to 259 s each on 16 vCPUs (AMD EPYC).", "r²SCAN optical spectrum in VASP, 4 runs (100 atoms): 421 to 809 s each on 16 vCPUs (AMD EPYC)."]}